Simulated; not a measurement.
{"material": "amorphous In₆₂Sn₂₄W₁₄ oxide", "nominal_atomic_percent": {"In": 21.91, "O": 64.66, "Sn": 8.48, "W": 4.95}, "how_its_cells_were_made": "The learned potential PET-MAD-S 1.6 cooled 6 melts of about 100 atoms (starting temperature 3500 to 4400 K) at 78 to 240 K/ps, with its pressure corrected to DFT's, to 45% of their starting temperature, and then to 300 K in a few ps. VASP, in r²SCAN+rVV10 without spin, then relaxed each glass's atoms and volume at 0 K. Springs kept the hot anions from pairing. So fast a quench leaves more disorder than a real glass has, and the composition may really crystallise or unmix.", "cell": "Number 2 of 6. One cell's values scatter about the glass's.", "atoms_in_the_cell": {"In": 22, "O": 66, "Sn": 9, "W": 5}, "structure": {"method": "A learned potential's quench, last relaxed in r²SCAN+rVV10 by our DFT code.", "cubic_cell_side_angstrom": 10.888, "positions_angstrom": {"In": [[4.44, 6.28, 8.9], [2.42, 0.12, 9.18], [10.44, 1.84, 9.91], [1.69, 7.65, 7.76], [7.36, 3.49, 7.23], [0.41, 4.62, 3.23], [7.5, 10.81, 8.81], [7.49, 0.83, 5.5], [10.37, 10.02, 7.14], [5.47, 2.84, 3.2], [7.85, 9.2, 3.04], [10.41, 7.24, 5.17], [8.06, 4.37, 0.85], [9.86, 7.17, 2.03], [2.05, 10.52, 5.37], [4.98, 5.74, 1.57], [8.36, 4.3, 4.13], [1.41, 5.63, 0.04], [2.57, 7.52, 3.68], [10.24, 8.99, 10.34], [2.19, 3.23, 8.58], [5.22, 10.74, 0.71]], "O": [[9.19, 3.1, 8.46], [1.26, 4.12, 1.44], [4.37, 1.78, 0.39], [6.21, 4.89, 3.22], [8.63, 8.63, 1.07], [5.55, 0.9, 2.54], [3.44, 9.94, 1.89], [10.34, 2.7, 3.65], [3.67, 0.81, 4.73], [0.72, 6.71, 3.34], [3.03, 2.86, 6.59], [6.65, 1.7, 9.95], [5.94, 4.03, 0.29], [4.61, 6.88, 3.65], [6.4, 1.38, 7.39], [7.1, 6.29, 1.09], [7.64, 2.95, 2.65], [1.98, 6.36, 5.63], [0.83, 9.4, 8.7], [10.53, 0.25, 1.83], [0.54, 4.04, 9.71], [3.74, 7.82, 7.61], [10.05, 5.15, 4.99], [8.52, 5.47, 7.53], [6.93, 4.89, 5.62], [3.83, 9.85, 10.1], [9.27, 2.53, 0.62], [9.49, 10.87, 9.7], [6.03, 10.1, 5.19], [8.68, 2.71, 5.7], [0.35, 0.76, 5.8], [3.99, 1.86, 8.75], [3.59, 10.62, 7.14], [1.62, 3.75, 4.73], [2.85, 6.83, 1.63], [9.17, 8.17, 6.56], [7.35, 7.17, 3.97], [9.65, 8.46, 3.65], [2.96, 5.14, 7.78], [1.04, 1.46, 8.45], [3.61, 8.98, 4.83], [5.65, 3.96, 8.46], [8.3, 0.3, 3.62], [9.36, 5.15, 2.34], [6.47, 6.64, 9.03], [9.18, 5.26, 10.13], [6.66, 9.83, 10.49], [1.41, 9.77, 3.41], [5.87, 2.33, 5.17], [4.92, 7.34, 0.07], [0.11, 6.34, 8.21], [3.33, 3.99, 10.32], [8.66, 0.15, 7.06], [5.92, 9.2, 2.36], [1.34, 9.5, 0.54], [5.93, 7.19, 6.24], [0.9, 8.79, 6.06], [1.64, 1.25, 0.16], [0.06, 7.17, 0.3], [4.27, 4.91, 5.23], [3.95, 3.92, 2.27], [0.51, 3.95, 7.11], [2.52, 7.0, 9.76], [6.51, 9.2, 7.78], [8.56, 8.14, 9.32], [2.18, 1.43, 2.58]], "Sn": [[7.05, 7.85, 10.72], [9.16, 1.63, 2.41], [2.73, 2.8, 1.1], [10.75, 2.69, 5.7], [7.67, 7.45, 7.62], [4.91, 9.05, 6.6], [3.13, 8.36, 0.34], [4.52, 1.53, 6.54], [4.73, 10.3, 3.61]], "W": [[2.7, 4.69, 5.95], [1.42, 10.8, 1.92], [5.29, 2.83, 9.91], [9.97, 4.88, 8.58], [6.03, 6.21, 4.61]]}}, "density": {"method": "The volume that VASP's r²SCAN+rVV10 gave after the learned potential's quench.", "known_error": "It was 4% from the measured density (root mean square) in 45 oxide glasses and dense films.", "g_per_cm3": 7.17}, "thermal_conductivity": {"method": "Calculated by the harmonic theory of Allen and Feldman, in r²SCAN+rVV10 without spin, by our plane-wave PAW DFT code. That relaxed the cell's atoms again at its volume, to 0.003 eV/Å, and found its force constants by perturbation theory, at 500 eV and Γ. They were interpolated to 4×4×4 wavevectors, with the long-ranged forces of the Born charges. A mode's diffusivity sums its couplings to the others by the heat flux, and we gave that sum's delta function a Gaussian's standard deviation of 1 meV, which is four spacings of the lower half of the modes. The modes have Bose–Einstein statistics, and the structure is frozen at every temperature. Anharmonicity, the long free paths of sound waves, any electrons' heat and a film's interfaces are left out.", "known_error": "It usually reads low, and it failed its check on films. For about 55 bulk oxide glasses at room temperature, it gave a median 0.8 of the measured value, and 0.65 to 1.1 for eight in ten. About a quarter of those were measured as diffusivities, which we multiplied by our own heat capacities. For 19 oxide and nitride films the median was 0.8 too, but that range was 0.5 to 1.6, and it predicted the changes between one laboratory's films no better than assuming none. In–Zn and In–Ga–Zn oxides read 0.45 to 0.75, and no oxide of Hf or Zr could be checked. Other temperatures are nearly unchecked, and the cold values can be much lower still, as Si₃N₄'s was at 100 K.", "at_300_k_w_per_m_k": 0.802, "along_x_y_and_z_at_300_k_w_per_m_k": [0.821, 0.784, 0.8], "by_temperature_w_per_m_k": {"100 K": 0.434, "150 K": 0.58, "200 K": 0.682, "250 K": 0.753, "300 K": 0.802, "400 K": 0.861, "500 K": 0.894, "600 K": 0.913}}, "dielectric_response": {"method": "Perturbation theory in r²SCAN+rVV10 by our DFT code, on a shifted 2×2×2 mesh, with the ions' part from the harmonic modes at Γ. One soft mode can dominate that part in a cell.", "known_error": "These weren't themselves checked against measurements. In 356 oxide cells both constants were a median 2% above those of a method in VASP, whose static constant erred by about 25% against measured oxides. That one was 1.6 to 1.8 times too high for five of nine films with much La or Zr, and only 0.4 to 0.6 of the four highest measured constants, those of Nb₂O₅, SrTa₂O₆, LaLuO₃ and a bismuth borate.", "electronic_dielectric_constant": 4.61, "static_dielectric_constant": 19.9, "mean_born_charges_e": {"In": 3.48, "O": -2.21, "Sn": 4.18, "W": 6.31}}, "notes_on_the_results": {"remarks": ["1 of the 6 melts showed Bragg peaks at first, and ended amorphous only when cooled again, faster."]}, "run_times": ["r²SCAN+rVV10 relaxation, perturbation theory with a field and Allen–Feldman sums in our DFT code (102 atoms): 744 s on 16 vCPUs (AMD EPYC)."]}